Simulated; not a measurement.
{"formula": "SrMnB2O5", "space_group": "Pbca", "property": "magnetic ground state among collinear orders", "method": {"name": "r²SCAN+U (U = 1.7 eV on Mn)", "program": "dft", "known_error": "On oxides and halides with a U in our tests, it told rightly whether a magnet has a net moment or is an antiferromagnet in 158 of 184, missed measured ordered moments by 0.3 μB on average, and gave an order to 10 of 11 that really have none. Its competing phases and elements may have used any of our builds. Put on one zero, their energies agreed within 0.13 meV per atom in nine of ten, but about one magnetic run in fifty ended in another state."}, "notes": ["The moments are spins alone, and a site's is that within a sphere whose radius is about 0.4 of its atom's shortest bond.", "In our tests on oxides of divalent Mn or Ni, the gap in r²SCAN with a U was mostly too narrow, by up to 1.8 eV."], "caution": "Some of these results are doubtful; see the notes after them.", "structure": {"cell": {"a": 5.62, "b": 12.585, "c": 11.649}, "sites": [["Sr", "8c", 0.1044, 0.0921, 0.1179], ["Mn", "8c", 0.1305, 0.2355, 0.8674], ["B", "8c", 0.1243, 0.5109, 0.8775], ["B", "8c", 0.1299, 0.1716, 0.6143], ["O", "8c", 0.0045, 0.726, 0.8072], ["O", "8c", 0.0995, 0.0615, 0.6052], ["O", "8c", 0.1177, 0.0902, 0.3366], ["O", "8c", 0.1733, 0.0647, 0.9035], ["O", "8c", 0.2093, 0.7226, 0.5456]], "relaxed_in": "r²SCAN+U (U = 1.7 eV on Mn)", "starting_structure": "a guess, made by putting other elements into another crystal's structure, and relaxing or resizing it with learned potentials"}, "values": {"magnetic_order": "antiferromagnetic", "kind_of_order_is_decided_in_this_method": true, "net_moment_μB_per_formula_unit": 0.0, "site_moments_μB": {"Mn": [4.26, -4.26]}, "list_of_orders": [{"order": "the ground state's order (spins opposed in all of the Mn–Mn pairs at 3.92 Å, all at 4.19 Å and all at 6.43 Å)", "energy_meV_per_magnetic_atom": -18.6}, {"order": "spins opposed in all of the Mn–Mn pairs at 3.92 Å, all at 4.19 Å and none at 6.43 Å", "energy_meV_per_magnetic_atom": -18.3}, {"order": "spins opposed in 3/4 of the Mn–Mn pairs at 3.92 Å, 3/4 at 4.19 Å and 3/4 at 6.43 Å", "energy_meV_per_magnetic_atom": -14.0}, {"order": "spins opposed in all of the Mn–Mn pairs at 3.92 Å, half at 4.19 Å and half at 6.43 Å", "energy_meV_per_magnetic_atom": -13.9}, {"order": "parallel spins", "energy_meV_per_magnetic_atom": 0}]}, "ground_state": {"method": "r²SCAN+U", "program": "dft", "energy_above_hull_meV_per_atom": 0}, "notes_on_the_results": {"notes": ["By their coarse meshes of k-points, the list's energies can be several meV off.", "Spins are opposed in all of the Mn–Mn pairs at 3.92 Å and in all at 4.19 Å. The spins form alternating (012) layers, 2.6 Å apart.", "This is the lowest state found from 32 collinear starts. The list's distances and energies, per Mn, are from rougher runs with fewer k-points, on the structure relaxed from parallel spins. With the full k-points, and relaxed only where that promised a gain, this state lies 18.6 meV per Mn below parallel spins. Relaxing this order promised next to no gain, so its structure is the one to which the parallel start relaxed. The list leaves out further states, from −13.9 up."]}}